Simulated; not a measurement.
{"fragment": "SiH2Cl2", "formula": "SiH2Cl2", "covered_by": "PF3*, 7 in the cell, or 4.4 a nm²", "face": "IrSi(011)", "about": "Part of a network of reactions for the thermal atomic layer deposition of IrSi on itself. The slab was cut from the crystal at rev-vdW-DF2's lattice (a = 5.556, b = 3.295, c = 6.265 Å), and is 7.4 Å thick, with its lowest 50% of atoms held and Si outermost. In rev-vdW-DF2 it had the lowest surface energy, by only 1 to 3%, of 38 endings of 9 low-index faces that aren't polar, each in its smallest cell, at chemical potentials midway between those of the film's equilibria with its two neighbouring solids. In rev-vdW-DF2's tests of this slab with Cl, CO and an adatom, a finer k-mesh than the energies' moved an energy of adsorption by up to 0.03 eV (1.6%), and more held layers by 0.07 eV (4.1%), where the percentages are of those energies' mean size.", "method": "Plane-wave PAW DFT in our DFT code. rev-vdW-DF2 made the structures and vibrations, from starts that learned potentials proposed, and r²SCAN+rVV10, optB88-vdW and RPBE are single points on those structures. optB88-vdW is close kin to rev-vdW-DF2, so their agreement shows little. RPBE has no dispersion, so it binds large fragments too weakly, to the slab and to each other. A star marks what is adsorbed. Energies are electronic, with no zero-point energy unless they say so. PET-MAD ran with D3 dispersion. The slab is Ir48Si48, with its lowest 48 atoms held, in a cell of 1.57 nm² by 27.5 Å, with a dipole correction. Its k-mesh is 2×2 shifted for structures and 2×2 shifted for energies, which are extrapolated from a Gaussian smearing of 0.2 eV. Each energy had a search for lower electronic states. rev-vdW-DF2's also tested for a magnet, and the other methods have spin only where it found one. In a bond or a structure the slab's atoms are marked (s) and the layer's (l), and z is from the slab's highest atom under the layer alone. Atoms count as bonded within 1.22 times the sum of their covalent radii plus 0.1 Å, and hollows of different stacking aren't told apart. Wavenumbers are with the slab held still, so by the reduced mass the stretch of a bond to one of its atoms is too low, by up to about half where that atom is much the lighter. The layer is held still too, so the stretch of a heavy atom's bond to one of its light atoms can be several times too low. The layer's copies are spectators, and whatever the equation names is added to them. Every structure has that same count, which stay whole on the slab but are arranged anew, and its energy is taken against the layer alone, as its own search arranged it, which needn't be the lowest way. What is added can squeeze the spectators into the rest of a small cell, which can cost more than on a wide face at this coverage. Only a metal atom that is added, bare or in a complex, may bond to spectators, and not if one of its ligands is their like. Any other bond to one counts as another species, and so as another step. Whether such a layer would form, or last at a process's temperature, isn't tested here.", "the_layer_alone_in_rev-vdW-DF2": {"copies_by_their_bonds": {"P to 1 Ir": 7}}, "known_errors": ["Against 9 binding energies of H, O and small molecules on Ru, Rh and Ir, derived from measurements, the mean absolute error was 0.33 eV (29% of the mean size) in rev-vdW-DF2, 0.49 (43%) in r²SCAN+rVV10, 0.33 (29%) in optB88-vdW and 0.29 (25%) in RPBE. In rev-vdW-DF2, all of them were too strong. RPBE's error is mostly that of NH₃ and two alkanes, which it binds too weakly or not at all. In rev-vdW-DF2, 7 differences between them of over 0.2 eV (0.61 on average) were 25% off, and 100% had the right sign. So rev-vdW-DF2 missed our pass mark (0.2 eV and 25%, with differences under 50% off and 85% right in sign). Trends between faces are barely tested. No measured case had a halogen, a precursor or a large ligand, or was on Mo or a compound.", "That check is of clean faces. Among spectators only two values were checked, water's binding among O on Ru and CO's barrier to burning among O on Rh (with 0.44 of a layer, against the measured 0.5), and the mean absolute error was 0.18 eV (20% of the mean size) in rev-vdW-DF2, 0.33 (37%) in r²SCAN+rVV10, 0.18 (21%) in optB88-vdW and 0.27 (30%) in RPBE. These are too few for a pass.", "A lower arrangement may exist. A fragment that is no step's reactant has seldom had such a start.", "Of 161 random states and tops on covered faces, a search twice as long from another seed found one lower by over 0.1 eV for 29 (18%), by 1.12 eV at most, and only a higher one for 25. It found one for 1 of the 2 that had none.", "In 14 random cases with no spin in the narrower cells, VASP's r²SCAN+rVV10 gave the saddles' heights over their two ends within 0.008 eV of this program's on average (1.0% of their mean size), and 0.04 eV at worst."], "search": "The learned potential PET-MAD relaxed 56 starts, and then 32 changes to the lowest. The starts brought the free molecule down onto the layer or into a hole in it, or took its poses from the clean face, so a lower form may lie behind a barrier. Some were set aside, as a spectator broke up (13 starts); a spectator rose out of contact with the slab (1 start). Another learned potential relaxed the lowest again. DFT relaxed 4 of the proposed structures.", "reaction": "SiH2Cl2(g) → SiH2Cl2*", "its_energy_eV": {"covered": {"rev-vdW-DF2": -0.31, "r²SCAN+rVV10": -0.37, "optB88-vdW": -0.46, "RPBE": 0.19, "range": "0.65 eV, 195% of their mean size (0.15 eV without RPBE)", "signs": "differ, but only by RPBE's"}, "clean": {"rev-vdW-DF2": -0.44, "r²SCAN+rVV10": -0.51, "optB88-vdW": -0.49, "RPBE": 0.24}}, "rise_from_the_clean_face_eV": {"rev-vdW-DF2": 0.13, "r²SCAN+rVV10": 0.15, "optB88-vdW": 0.02, "RPBE": -0.05, "range": "0.20 eV, of values near zero (0.13 eV without RPBE)", "signs": "differ, but only by RPBE's"}, "in_rev-vdW-DF2": {"bonded": "it lies clear of the slab", "bonded_on_the_clean_face": "no bond to the slab", "bonds_to_the_slab_Å": "none, and the nearest contact is 4.23 Å", "own_bonds_Å": {"Cl1–Si2": 2.06, "Si2–H3": 1.48, "Si2–H4": 1.48, "Si2–Cl5": 2.06}, "bader_charge_e": 0.03, "bader_charges_e": {"Cl1": -0.73, "Si2": 2.75, "H3": -0.63, "H4": -0.63, "Cl5": -0.73}, "work_function_eV": {"the_layer_alone": 5.32, "with_it": 5.17}, "wavenumbers_cm-1": "24 27 35 43 51 84 180 500 555 584 683 837 932 2201 2218", "to_the_nearest_spectators_Å": ["Cl1–F(l) 3.14", "Si2–F(l) 3.27", "Cl1–F(l) 3.39"], "structure_Å": "Cl1 0.00 0.00 3.81; Si2 0.34 -1.44 5.23; H3 -0.52 -2.61 4.94; H4 0.07 -0.85 6.56; Cl5 2.31 -2.04 5.18; F(l) -0.91 2.74 2.59; F(l) 0.74 -2.78 2.28; F(l) 2.63 1.62 2.41"}, "doubts": ["Some of these results are doubtful; see the notes after them."], "notes_on_the_results": {"doubts": ["In rev-vdW-DF2 1 of 5 starts of SiH2Cl2* on the clean face didn't stay as they were. The lowest of those became SiHCl* + Cl* + H*, 1.90 eV below the given state, which may be short-lived."]}, "run_times": ["a search for a fragment's layers with the learned potential PET-MAD (144 atoms): 4,819 s on 16 vCPUs (AMD EPYC).", "anneals by molecular dynamics, and relaxations with a learned potential, and not DFT (124 atoms): 102 s on one shared H100.", "relaxations with a learned potential, and not DFT, 2 runs (124 to 129 atoms): 1 to 2 s each on one shared H100.", "rev-vdW-DF2 relaxation of a slab in our DFT code, 8 runs (124 to 129 atoms): 164 to 891 s each on 16 vCPUs (AMD EPYC, Intel Xeon).", "rev-vdW-DF2 single point on a slab in our DFT code, with a search for lower electronic states, 4 runs (124 to 129 atoms): 40 to 1,326 s each on 16 vCPUs (AMD EPYC, Intel Xeon).", "a search for a fragment's poses with the learned potential PET-MAD (101 atoms): 698 s on 16 vCPUs (AMD EPYC).", "a search for a fragment's poses among spectators with the learned potential PET-MAD (129 atoms): 997 s on 16 vCPUs (Intel Xeon).", "r²SCAN+rVV10 single point on a slab in our DFT code, with a search for lower electronic states, 2 runs (124 to 129 atoms): 287 to 326 s each on 16 vCPUs (Intel Xeon).", "optB88-vdW single point on a slab in our DFT code, with a search for lower electronic states, 2 runs (124 to 129 atoms): 47 to 51 s each on 16 vCPUs (AMD EPYC).", "RPBE single point on a slab in our DFT code, with a search for lower electronic states, 2 runs (124 to 129 atoms): 64 to 89 s each on 16 vCPUs (AMD EPYC, Intel Xeon).", "rev-vdW-DF2 force constants of an adsorbate by finite differences in our DFT code (129 atoms): 2,714 s on 16 vCPUs (Intel Xeon)."]}